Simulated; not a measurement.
{"fragment": "CHCC", "formula": "C3H", "face": "NiAl(100)", "about": "Part of a network of reactions for the thermal atomic layer deposition of NiAl on itself. The slab was cut from the crystal at rev-vdW-DF2's lattice (a = 2.881 Å), and is 8.6 Å thick, with its lowest 57% of atoms held and Al outermost. In rev-vdW-DF2 its surface energy is 26% above that of the lowest face that was tried, (110), at chemical potentials midway between those of the film's equilibria with its two neighbouring solids. In rev-vdW-DF2's tests of this slab with Cl, CO and an adatom, a finer k-mesh than the energies' moved an energy of adsorption by up to 0.02 eV (1.4%), a wider cell (where the site was the same) by 0.007 eV (0.4%), and more held layers by 0.03 eV (1.9%), where the percentages are of those energies' mean size.", "method": "Plane-wave PAW DFT. rev-vdW-DF2 made the structures and vibrations, from starts that learned potentials proposed, and r²SCAN+rVV10, optB88-vdW and RPBE are single points on those structures. optB88-vdW is close kin to rev-vdW-DF2, so their agreement shows little, and RPBE has no dispersion, so it binds large fragments too weakly. A star marks what is adsorbed. Each fragment is alone in its cell on a clean face, where a film that grows is crowded and rough. Energies are electronic, with no zero-point energy unless they say so. The slab is Al48Ni36, with its lowest 48 atoms held, in a cell of 1.00 nm² by 25 Å, with a dipole correction. Its k-mesh is 2×2 shifted for structures and 3×3 shifted for energies, which are extrapolated from a Gaussian smearing of 0.2 eV. Each energy had a search for lower electronic states. rev-vdW-DF2's also tested for a magnet, and the other methods have spin only where it found one. Free molecules and solids were relaxed in rev-vdW-DF2 too, in cells and meshes of their own, and each method has one cutoff for them and the slab. Atoms count as bonded within 1.22 times the sum of their covalent radii plus 0.1 Å, and hollows of different stacking aren't told apart. Wavenumbers are with the slab held still, so by the reduced mass the stretch of a bond to one of its atoms is too low, by up to about half where that atom is much the lighter.", "search": "The learned potential PET-MAD relaxed 112 starts, which were made by docking it at random sites. It then tried 64 changes to the lowest. Another learned potential relaxed 144 more starts. DFT relaxed 2 of the proposed structures.", "known_errors": ["Against 9 binding energies of H, O and small molecules on Ru, Rh and Ir, derived from measurements, the mean absolute error was 0.33 eV (29% of the mean size) in rev-vdW-DF2, 0.49 (43%) in r²SCAN+rVV10, 0.33 (29%) in optB88-vdW and 0.29 (25%) in RPBE. In rev-vdW-DF2, all of them were too strong. RPBE's error is mostly that of NH₃ and two alkanes, which it binds too weakly or not at all. In rev-vdW-DF2, 7 differences between them of over 0.2 eV (0.61 on average) were 25% off, and 100% had the right sign. So rev-vdW-DF2 missed our pass mark (0.2 eV and 25%, with differences under 50% off and 85% right in sign). Trends between faces are barely tested. No measured case had a halogen, a precursor or a large ligand, or was on Mo or a compound.", "A random 75 early fragments were searched again, about three times as hard and from another seed. In rev-vdW-DF2 that found a state over 0.1 eV lower (3% of a mean formation energy) in 6 of them, by at most 0.8 eV. The larger ones among them had had about 50 to 65 starts on PET-MAD, where later ones have 112."], "first_starts_that_became_something_else_on_PET-MAD": {"cyclo[CCCH]*": 1}, "formation_energy_eV": {"reaction": "3 CH4(g) → CHCC* + 5.5 H2(g)", "rev-vdW-DF2": 3.58, "r²SCAN+rVV10": 3.95, "optB88-vdW": 3.41, "RPBE": 4.37, "range": "0.96 eV, 25% of their mean size (0.54 eV without RPBE)", "signs": "agree"}, "in_rev-vdW-DF2": {"bonded": "C to 2 Al (×2)", "bonds_to_the_slab_Å": {"C1–Al(s)": [2.02, 2.02], "C3–Al(s)": [2.1, 2.1]}, "own_bonds_Å": {"C1–C2": 1.28, "C2–C3": 1.37, "C3–H4": 1.09}, "bader_charge_e": -2.34, "bader_charges_e": {"C1": -0.99, "C2": -0.43, "C3": -0.98, "H4": 0.06}, "work_function_eV": {"clean": 4.22, "with_it": 4.3}, "largest_move_of_a_slab_atom_Å": 0.21, "wavenumbers_cm-1": "182 258 343 365 432 529 577 720 1005 1136 1789 3038", "structure_Å": "C1 0.00 0.00 1.54; C2 1.03 -0.69 1.86; C3 2.16 -1.44 1.66; H4 2.75 -1.84 2.49; Al(s) -0.99 -0.98 0.07; Al(s) 0.53 1.29 0.07; Al(s) 3.06 -0.42 0.06; Al(s) 1.56 -2.66 0.06"}, "run_times": ["a search for a fragment's poses with the learned potential PET-MAD (88 atoms): 441 s on 16 vCPUs (AMD EPYC).", "relaxations with a learned potential, and not DFT (88 atoms): 11 s on one shared H100.", "rev-vdW-DF2 relaxation of a slab, 3 runs (84 to 88 atoms): 53 to 287 s each on 16 vCPUs (AMD EPYC, Intel Xeon).", "rev-vdW-DF2 single point on a slab, with a search for lower electronic states, 3 runs (84 to 88 atoms): 25 to 516 s each on 16 vCPUs (AMD EPYC, Intel Xeon).", "r²SCAN+rVV10 single point on a slab, with a search for lower electronic states, 2 runs (84 to 88 atoms): 105 to 214 s each on 16 vCPUs (AMD EPYC, Intel Xeon).", "optB88-vdW single point on a slab, with a search for lower electronic states, 2 runs (84 to 88 atoms): 37 to 53 s each on 16 vCPUs (AMD EPYC).", "RPBE single point on a slab, with a search for lower electronic states, 2 runs (84 to 88 atoms): 58 to 103 s each on 16 vCPUs (Intel Xeon).", "rev-vdW-DF2 force constants of an adsorbate by finite differences in the DFT code (88 atoms): 319 s on 16 vCPUs (AMD EPYC)."]}